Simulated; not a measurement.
{"formula": "Zn0.375Mg0.625GeAs2", "space_group": "I-42d", "property": "random alloy", "of": {"alloy": "Zn1-xMgxGeAs2", "x": 0.625}, "method": {"name": "r²SCAN on a special quasirandom cell of 96 atoms, at 0 K and without the entropy of mixing; the gap is HSE06's without spin–orbit coupling, self-consistent on one k-point, plus what a dense mesh adds in the end members, and with degenerate band edges averaged", "program": "The DFT code, and icet 4.0 for the arrangement", "known_error": "In our tests on 14 alloys of tetrahedral semiconductors, the gap (with spin–orbit coupling, where that was calculated) was on average 0.2 eV narrower than the measured one (mostly at low temperature); outside the nitrides the bowing was on average 0.1 eV off, and usually too small; and six alloys' interaction parameters lay on average 0.03 eV from those fitted to phase diagrams, usually above."}, "notes": ["The gap with spin–orbit coupling is HSE06's, less the 0.06 eV that the coupling takes from the end members' gaps in r²SCAN, in proportion.", "The distances are means over each shared site's 4 nearest atoms.", "The formation energy is relative to hcp Mg, hcp Zn, diamond Ge and black As (not its usual form).", "Coordinates of k are in the reciprocal axes of the conventional cell."], "structure": {"cell": {"a": 5.839, "c": 11.197}, "sites": [[{"Zn": 0.375, "Mg": 0.625}, "4a", 0, 0, 0], ["Ge", "4b", 0, 0, 0.5], ["As", "8d", 0.266, 0.25, 0.125]], "relaxed_in": "r²SCAN", "starting_structure": "one between the relaxed ZnGeAs2 and MgGeAs2, both begun in the structure of ZnGeAs2, which is a measured one from the Crystallography Open Database"}, "values": {"band_gap_eV": 1.28, "band_gap_with_spin_orbit_eV": 1.22, "gap_type": "direct", "valence_top_at": "Γ", "conduction_bottom_at": "Γ", "gaps_to_the_conduction_edge_at_other_points_eV": {"zone-boundary point k = (0.5, 0.5, 0)": 1.6}, "bowing_at_this_x_eV": 0.23, "end_members_gaps_in_this_structure_eV": {"ZnGeAs2": 1.04, "MgGeAs2": 1.51}, "mixing_energy_meV_per_atom": 7.2, "interaction_parameter_eV_per_shared_site": 0.122, "formation_energy_eV_per_atom": -0.303, "density_g_per_cm3": 4.56, "volume_Å3_per_atom": 23.86, "volume_above_vegards_law_percent": 0.0, "mean_nearest_neighbour_distances_Å": {"Zn–As": 2.48, "Mg–As": 2.59}}, "ground_state": {"method": "r²SCAN", "program": "dft", "energy_above_hull_meV_per_atom": 12}, "notes_on_the_results": {"notes": ["Among measured and predicted phases the hull is of ZnGeAs2 (I-42d), Mg3As2 (Ia-3), GeAs (C2/m) and GeAs2 (Pbam), and lies 5 meV per atom below the end members in this structure, from which the mixing energy is taken.", "The structure is the supercell's average, in ZnGeAs2's symmetry, and the atoms lie up to 0.15 Å from its sites. A learned potential took the relaxation's first steps, and DFT finished it."]}, "run_times": {"this_property": ["r²SCAN single point, 3 runs (8 atoms): from 9 s (75 k-points, spin-polarised) to 9 s (200 k-points) on 4 vCPUs (AMD EPYC), summing to 27 s.", "r²SCAN relaxation (8 atoms, 5×5×5 k-mesh, 5 steps): 12 s on 4 vCPUs (AMD EPYC).", "r²SCAN single point with band energies, 2 runs (8 atoms, 147 k-points): 9 s (bands at 13 k-points) and 14 s (bands at 70 k-points) on 4 vCPUs (AMD EPYC).", "The learned potential PET-MAD, first guess at the structure, which DFT may not use (8 atoms): 11 s on 4 vCPUs (AMD EPYC).", "r²SCAN single point, 4 runs (8 atoms): from 12 s (200 k-points) to 14 s (96 k-points) on 4 vCPUs (AMD EPYC), summing to 52 s.", "r²SCAN relaxation (8 atoms, 75 k-points, 5 steps): 14 s on 4 vCPUs (AMD EPYC).", "r²SCAN relaxation (96 atoms, 2×2×2 k-mesh, 4 steps): 1.9 min on 16 vCPUs (AMD EPYC).", "r²SCAN single point with band energies, 4 runs (8 atoms): from 10 s (12 k-points, bands at 5 k-points) to 15 s (75 k-points, bands at 49 k-points) on 4 vCPUs (AMD EPYC), summing to 46 s.", "r²SCAN single point with band energies (96 atoms, 1 k-point, bands at 3 k-points): 38 s on 16 vCPUs (AMD EPYC).", "The learned potential PET-MAD, relaxations of the shaken end members, with the choice of their supercell (96 atoms): 78 s on 4 vCPUs (AMD EPYC).", "HSE06 single point with band energies, 4 runs (8 atoms, bands at 5 k-points): from 20 s (12 k-points) to 27 s (75 k-points) on 16 vCPUs (AMD EPYC), summing to 93 s.", "icet and the learned potential PET-MAD, search for a special quasirandom structure, and its relaxation to start DFT from (96 atoms): 55 s on 4 vCPUs (AMD EPYC).", "r²SCAN+SOC single point with band energies, 2 runs (8 atoms, 12 k-points, bands at 5 k-points): 23 s each on 4 vCPUs (AMD EPYC).", "HSE06 single point with unfolded bands (96 atoms, 1 k-point, bands at 2 k-points): 24 min on 32 vCPUs (AMD EPYC).", "Together these used 14 vCPU-hours.", "Its runs, timed or not, include those on its pure end members."]}}